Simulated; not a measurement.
{"formula": "Ca3SnCl8", "space_group": "R-3m", "property": "band gap", "method": {"name": "HSE06, without phonons or spin–orbit coupling, but for the values that name the coupling", "program": "dft"}, "notes": ["HSE06's band edges were sought on its k-mesh, at points where the ground state's bands lie at or near their edges, and where its own levels pointed to a narrower gap. So a place that symmetry doesn't fix is usually taken from those bands, and is only rough.", "The change that spin–orbit coupling makes to the gap is from HSE06 made self-consistent with it.", "Coordinates of k are in the reciprocal axes of the conventional cell."], "values": {"band_gap_eV": 4.39, "gap_type": "indirect", "valence_top_at": "zone-boundary point k = (0, 0.5, 1)", "conduction_bottom_at": "near k = (0, 0, 0.57)", "least_direct_gap_eV": 4.69, "least_direct_gap_at": "zone-boundary point k = (0, 0, 1.5)", "band_gap_with_spin_orbit_eV": 4.31, "least_direct_gap_with_spin_orbit_eV": 4.64}, "structure": {"cell": {"a": 8.319, "c": 16.659}, "sites": [["Ca", "9d", 0.5, 0, 0.5], ["Sn", "3b", 0, 0, 0.5], ["Cl", "6c", 0, 0, 0.2492], ["Cl", "18h", 0.1615, 0.8385, 0.0835]], "relaxed_in": "r²SCAN+rVV10", "starting_structure": "a calculated one from the Alexandria database"}, "ground_state": {"method": "r²SCAN+rVV10", "program": "dft", "energy_above_hull_meV_per_atom": 41, "band_gap_eV": 3.76, "band_gap_with_spin_orbit_eV": 3.69, "magnetic_order": "none"}, "notes_on_the_results": {"on_the_method": {"known_error": "In our tests on ten ionic halides to which it gave 4 to 6 eV, HSE06 was 1.1 to 2.6 eV narrower than the measured band gap."}}, "run_times": {"this_property": ["HSE06 single point with band energies, 2 runs (12 atoms): 11 s (16 k-points, bands at 2 k-points) and 27 s (3×3×3 k-mesh, bands at 4 k-points) on 16 vCPUs (Intel Xeon).", "HSE06+SOC single point with band energies (12 atoms, 16 k-points, bands at 2 k-points): 90 s on 16 vCPUs (Intel Xeon).", "Together these used 34 vCPU-minutes."]}}